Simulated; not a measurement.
{"formula": "Ba3SrS4", "space_group": "Cmmm", "property": "Seebeck coefficient against doping and temperature", "of": {"carriers": "electrons"}, "method": {"name": "Boltzmann equation at a constant relaxation time, on HSE06's bands with spin–orbit coupling, as our own script fitted them to its levels and r²SCAN's", "program": "The DFT code and BoltzTraP2 26.3.1", "known_error": "In our only tests with gaps over 1 eV in r²SCAN, on three oxides and TiCoSb, whose gaps reach 2.2 eV, it fell short of all 14 measured coefficients, typically by a third."}, "notes": ["BoltzTraP2 interpolated the bands from 262 k-points that symmetry leaves distinct, and misses further points near the edges by about 1 meV.", "Each mass is that of one parabolic band with as many electrons and the same conductivity or Seebeck coefficient.", "The values without an axis are for grains of all orientations side by side.", "While one sign of carrier conducts, the coefficient depends on how the relaxation time changes with energy, and not on its length. The second set of values has scattering in proportion to the density of states, which in doped crystals missed measurements by more, nearly always falling short, and sometimes had the wrong sign.", "The highest power factor is sought among the dopings of 10¹⁷ to 10²¹ per cm³ that give the coefficient the carriers' own sign, and leave the Fermi level within 0.5 eV of the gap.", "Doping only moves the Fermi level in the static crystal's bands, which is crude at 10²¹ per cm³. Phonon drag and polarons are left out, and whether the crystal can be so doped or so heated isn't calculated.", "The remaining notes are on the crystal's structure and ground state.", "The gap in r²SCAN+rVV10 is typically 20 to 30% too narrow, by our tests."], "structure": {"cell": {"a": 8.916, "b": 12.602, "c": 4.456}, "sites": [["Ba", "2a", 0, 0, 0], ["Ba", "4f", 0.25, 0.25, 0.5], ["Sr", "2b", 0.5, 0, 0], ["S", "4h", 0.2591, 0, 0.5], ["S", "4i", 0, 0.255, 0]], "relaxed_in": "r²SCAN+rVV10", "starting_structure": "a calculated one from the Alexandria database"}, "values": {"net_doping_per_cm3": [1e+18, 1e+19, 1e+20, 1e+21], "seebeck_coefficient_microvolt_per_K": {"300 K": [-496, -302, -128, -33], "600 K": [-590, -392, -203, -64], "900 K": [-643, -446, -252, -93]}, "seebeck_coefficient_with_scattering_by_density_of_states_microvolt_per_K": {"300 K": [-424, -238, -93, -21], "600 K": [-534, -338, -159, -42], "900 K": [-591, -394, -205, -63]}, "seebeck_coefficient_by_axis_microvolt_per_K": {"a": {"300 K": [-499, -304, -129, -33], "600 K": [-591, -394, -204, -64], "900 K": [-644, -446, -252, -92]}, "b": {"300 K": [-491, -297, -127, -33], "600 K": [-587, -390, -202, -64], "900 K": [-642, -444, -251, -92]}, "c": {"300 K": [-499, -304, -129, -33], "600 K": [-591, -394, -204, -65], "900 K": [-645, -447, -253, -94]}}, "conductivity_over_relaxation_time_1e18_per_ohm_m_s": {"300 K": [0.061, 0.61, 6.2, 59], "600 K": [0.061, 0.61, 6.1, 59], "900 K": [0.061, 0.61, 6.1, 59]}, "conductivity_over_relaxation_time_by_axis_1e18_per_ohm_m_s": {"a": {"300 K": [0.059, 0.6, 6.1, 59], "600 K": [0.06, 0.6, 6.1, 59], "900 K": [0.06, 0.6, 6.0, 58]}, "b": {"300 K": [0.065, 0.65, 6.4, 60], "600 K": [0.063, 0.63, 6.3, 60], "900 K": [0.062, 0.62, 6.2, 59]}, "c": {"300 K": [0.06, 0.6, 6.1, 59], "600 K": [0.061, 0.61, 6.1, 59], "900 K": [0.06, 0.6, 6.0, 59]}}, "fermi_level_above_the_conduction_band_bottom_eV": {"300 K": [-0.08, -0.01, 0.08, 0.35], "600 K": [-0.21, -0.09, 0.05, 0.34], "900 K": [-0.37, -0.19, 0.0, 0.33]}, "conductivity_mass_in_electron_masses": {"300 K": [0.46, 0.46, 0.46, 0.48], "600 K": [0.46, 0.46, 0.46, 0.48], "900 K": [0.46, 0.46, 0.46, 0.48]}, "seebeck_mass_in_electron_masses": {"300 K": [1.0, 1.0, 1.1, 1.1], "600 K": [1.1, 1.1, 1.1, 1.1], "900 K": [1.1, 1.1, 1.1, 1.1]}, "highest_power_factor_over_relaxation_time_1e10_W_per_m_K2_s": {"300 K": 10, "600 K": 29, "900 K": 53}, "doping_at_that_power_factor_per_cm3": {"300 K": 1e+20, "600 K": 3e+20, "900 K": 5e+20}, "seebeck_coefficient_at_that_power_factor_microvolt_per_K": {"300 K": -128, "600 K": -132, "900 K": -130}, "gap_of_these_bands_eV": 3.08}, "ground_state": {"method": "r²SCAN+rVV10", "program": "dft", "energy_above_hull_meV_per_atom": 15, "magnetic_order": "none"}, "notes_on_the_results": {"notes": ["The bands are r²SCAN's, corrected by a fit to HSE06's own levels at 42 k-points. Near the edges the fit misses a point that is left out of it by about 2 meV, on average.", "The bands have a gap of 3.08 eV, against a gap of 2.52 eV in r²SCAN with spin–orbit coupling.", "Within 0.3 eV of their bottom, the conduction bands have minima at the zone-boundary point k = (0, 1, 0.5) (one valley), at Γ (one valley, 0.01 eV higher) and at the zone-boundary point k = (0, 1, 0.5) (one valley, 0.03 eV higher). Here k is in the reciprocal axes of the conventional cell. Valleys with a barrier of under 15 meV between them count as one."]}, "run_times": {"this_property": ["r²SCAN single point, 2 runs (8 atoms): 7 s (45 k-points) and 9 s (144 k-points) on 4 vCPUs (AMD EPYC).", "r²SCAN single point with band energies, 2 runs (8 atoms, 45 k-points): 13 s (bands at 63 k-points) and 22 s (bands at 16 k-points) on 4 vCPUs (AMD EPYC).", "r²SCAN+SOC single point with band energies, 5 runs (8 atoms, 45 k-points): from 6 s (bands at 22 k-points) to 26 s (bands at 123 k-points) on 16 vCPUs (AMD EPYC), summing to 71 s.", "r²SCAN+SOC single point with band energies (8 atoms, 45 k-points, bands at 4 k-points): 15 s on 4 vCPUs (Intel Xeon).", "Gaussian-process model of a hybrid's correction to the bands, 3 runs: 2 s each on 4 vCPUs (AMD EPYC), summing to 6 s.", "HSE06+SOC single point with band energies, 2 runs (8 atoms, 45 k-points, light settings): 56 s (bands at 12 k-points) and 65 s (bands at 18 k-points) on 16 vCPUs (AMD EPYC).", "BoltzTraP2, band interpolation and Boltzmann transport (8 atoms, 12 bands, 262 irreducible k-points): 5 s on 4 vCPUs (AMD EPYC).", "BoltzTraP2, band interpolation and search for valleys (8 atoms, 12 bands, 262 irreducible k-points): 3 s on 4 vCPUs (AMD EPYC).", "Together these used 57 vCPU-minutes."]}}